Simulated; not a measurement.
{"material": "amorphous Si₇₄Al₂₆ oxynitride with 35% N", "family": "silicate, aluminate and oxynitride glasses", "design": {"Al": 26, "Mg": 0, "Sr": 0, "La": 0, "Y": 0, "Sc": 0, "Ta": 0, "Ti": 0, "nitrogen": 35}, "nominal_atomic_percent": {"Si": 28.55, "Al": 10.03, "O": 39.92, "N": 21.49}, "method": "A learned potential (a NEP fitted to r²SCAN) cooled 16 melts of about 400 atoms from 4045 K at 7 K/ps in LAMMPS. Anions were kept from pairing in the melts, and any percentage of N in the name is of the anions. The densities and neighbours are the potential's, at 300 K, over the 16 that stayed amorphous. The mean coordination counts the anions around a cation, which lie within 2.4 Å of Al and 2.1 Å of Si, or 0.1 Å more for nitrogen. The neighbours are counted in the same way. The rest are means over small cells, which the potential quenched faster. r²SCAN in the DFT code relaxed the atoms without spin, in a cell whose volume the potential had set, and HSE06 was run on the result. A gap lies between a cell's highest filled and lowest empty levels at Γ, so tail and defect states count. The formation energy is from the elements' crystals and O₂ and N₂ molecules, with no correction. The quench is many orders of magnitude faster than any real melt's, and the glass has no hydrogen or pores, so a deposited film may be denser or lighter. This composition may crystallise, unmix or lose nitrogen when it is really melted.", "check_against_measurements": {"summary": "This method's density was compared with 56 measurements on bulk silicate, aluminate and oxynitride glasses, of which 23 were new after the potential's last refit. It was 4% low on average and 11% low at worst, in the only glass with Ta, and a change between two glasses was off by 3.7% (root mean square). Only one glass had Ti, and every one with nitrogen also had Mg, Sr, Sc, Y or La. The number density is the same quantity over the known mean mass, so it has the same errors. No deposited film was compared, and nor was any gap, formation energy or coordination number.", "properties": {"density": {"bar": "met", "least_change_taken_as_resolved": "8%"}, "number density": {"bar": "met", "least_change_taken_as_resolved": "8%"}}}, "density_g_per_cm3": {"mean": 2.689, "standard_error": 0.009}, "atoms_per_nm3": {"mean": 80.459, "standard_error": 0.266}, "mean_coordination": {"mean": 4.04, "standard_error": 0.006}, "formation_energy_ev_per_atom": {"mean": -2.213, "standard_error": 0.015}, "r2scan_gap_ev": {"mean": 3.457, "standard_error": 0.172}, "hse06_gap_ev": {"mean": 4.397, "standard_error": 0.174}, "each_glass_density_g_per_cm3": [2.63, 2.645, 2.697, 2.665, 2.681, 2.68, 2.765, 2.668, 2.674, 2.703, 2.684, 2.68, 2.717, 2.716, 2.751, 2.663], "neighbours": {"Al": {"O": {"number": 2.635, "distance_angstrom": 1.824}, "N": {"number": 1.518, "distance_angstrom": 1.896}}, "Si": {"O": {"number": 2.21, "distance_angstrom": 1.646}, "N": {"number": 1.791, "distance_angstrom": 1.732}}}, "small_cells": {"asked": 6, "relaxed": 6, "with_hse06": 6, "whose_relaxation_ended_early": 0, "with_crystalline_order": 0}, "run_times": ["a learned potential's quench at 7 K/ps in LAMMPS, 4 melts to a run, 4 runs (399 to 402 atoms): 3,073 to 5,787 s each on 4 vCPUs (AMD EPYC, Intel Xeon).", "a learned potential's quench of 6 small cells in LAMMPS (83 atoms): 258 s on 4 vCPUs (AMD EPYC).", "r²SCAN relaxation, 6 runs (78 to 83 atoms): 13 to 26 s each on 16 vCPUs (AMD EPYC, Intel Xeon).", "r²SCAN single point, 6 runs (78 to 83 atoms): 6 to 13 s each on 16 vCPUs (AMD EPYC, Intel Xeon).", "HSE06 single point, 6 runs (78 to 83 atoms): 13 to 21 s each on 16 vCPUs (AMD EPYC, Intel Xeon)."]}